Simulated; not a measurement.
{"material": "perovskite SrTiO₃ with 1 Ba for Sr in 4 formula units, as a (001) film clamped to the lattice of SrRuO₃", "wanted": "its permittivity, soft modes and gap, as a capacitor's dielectric", "series": ["perovskite SrTiO₃ with n times 1 Ba for Sr, with its cations in a quasi-random order, as a (001) film clamped to the lattice of SrRuO₃: the share changes", "perovskite SrTiO₃ with 1 Ba for Sr in 4 formula units, as a (hkl) film clamped to the lattice of SrRuO₃: the film's plane changes", "perovskite SrTiO₃ with 1 Ba for Sr in 4 formula units, as a (001) film clamped to the lattice of an electrode: the electrode changes", "perovskite SrTiO₃ with n times 1 Ba for Sr, in the lowest arrangement found, as a (001) film clamped to the lattice of SrRuO₃: the share changes"], "method": "Plane-wave PAW DFT in VASP 6.6.1 (a patched build, r10), at 0 K and without spin, in a neutral periodic cell, Sr₃BaTi₄O₁₂. It has a cutoff of 600 eV, mostly the GW potentials, a correction for Pulay stress, and 16 k-points, moved a quarter of a step off Γ. The learned potential PET-MAD searched for distortions from 33 shaken starts, and PBEsol relaxed its lowest minimum. Each functional relaxed the atoms and the lattice itself, and went on downhill wherever a vibration at Γ was unstable, alone or with a strain, whose stiffness was taken from the learned potential. So only distortions with this cell's period were tried. The film is a bulk cell with no surfaces, which can stretch and shear out of its plane. Its strain is counted from the stress-free cell's lattice in the same functional, made cubic at its own volume, and is positive in tension. The electrode gives only its lattice, which is relaxed in that functional without spin. The misfit is between the two crystals' lattices, each averaged to its ideal phase's symmetry. Force constants are by central differences: along all 57 directions in PBEsol, and along the soft and polar ones (11 in r²SCAN+rVV10 and 14 in the LDA) in the others, with PBEsol's between the rest. Optical permittivities and Born charges are by perturbation theory, which VASP doesn't have for meta-GGAs. So each permittivity that is labelled r²SCAN+rVV10 has that functional's structure and forces, but PBEsol's optical part and Born charges on that structure. For fields of 1 MV/cm, the atoms are relaxed at fixed strain under the field's forces on their zero-field Born charges, with the symmetry that the field leaves. Gaps are on a finer mesh through Γ. A hybrid's is for the r²SCAN+rVV10 structure, as PBEsol's gap there plus the hybrid's change from it on a coarse mesh. The dielectric-dependent hybrid is PBE0 with its share of exact exchange set to 1 over PBEsol's mean optical permittivity there.", "definitions": "Permittivities are relative and at fixed strain, for one domain with classical ions at 0 K, and have no part from moving walls, hopping defects or carriers. a, b and c are the conventional axes of the ideal perovskite structure, as this cell deforms them. Where it shears them, values along a, b and c are along the three perpendicular directions that lie nearest to them. A mean is a third of the trace. A numerical range is for every force constant being 0.1 eV/Å² stiffer or softer, and a permittivity is given as over a value where a direction that carries a dipole is too flat to resolve. The permittivity between two fields is the change in electric displacement over the change in field, each applied to the relaxed cell. An axis's soft mode is the lowest transverse vibration that gives at least a tenth of the ions' permittivity along it, or else the one that gives most. Where several give about a tenth, a slight change in the forces can change which that is. Even with no strain, a film's plane can split equal vibrations, and so their share. A negative frequency is an imaginary one. A polar distortion is one that allows a polarisation which the ions on their ideal sites wouldn't, and may be only a dopant's off-centring. Shifts are from the nearest ideal sites, less the anions' mean shift. Their polarisation has no part from the electrons, and includes that of the atoms that move around a dopant or vacancy, which isn't ferroelectricity. Space groups hold within 0.012 Å, and coordinations are Hoppe's effective ones. A cell's framework is the bonds of the cations on Ti's sites, up to 1.3 times each one's mean length. The cell counts as its phase while it keeps most of the ideal framework's bonds, gains few others, and keeps roughly its shape, so it may be tilted, distorted, or rebuilt around a dopant.", "known_errors": ["Against measurements, where the first method is judged by marks that were set beforehand. In these checks alone, a cell with any polar distortion counts as having a 1/ε of 0, since none of the measured crystals is ferroelectric.", "1/ε of titanates and KTaO₃ at room temperature, in r²SCAN+rVV10, PBEsol and the LDA: 5 values are off by a mean 46%, 61% and 32%, or with signs −43%, −61% and −12% (mark 20%). That misses. Scored again afterwards, with each polar cell's own permittivity: 5 values are off by a mean 36%, 42% and 32%, or with signs −33%, −41% and −12%.", "1/ε of rutile, titanates and BaZrO₃ under 50 K, in r²SCAN+rVV10, PBEsol and the LDA: 6 values are off by a mean 32%, 49% and 31%, or with signs −27%, −49% and −2.7% (mark 20%). That misses.", "1/ε between undoped oxides or their axes, in r²SCAN+rVV10, PBEsol and the LDA: 20 changes are off by 23%, 24% and 26% of their mean size (mark 50%); the sign is right in 20, 20 and 20 of 20 (mark 80%). That passes. Scored again afterwards, with each polar cell's own permittivity: 20 changes are off by 24%, 26% and 26% of their mean size; the sign is right in 20, 19 and 20 of 20.", "1/ε with doping or alloying, in rutile, perovskites and MgO, where Al in rutile has only a sign, in r²SCAN+rVV10, PBEsol and the LDA: 7 changes are off by 132%, 122% and 136% of their mean size (mark 50%); the sign is right in 8, 5 and 7 of 10 (mark 80%). That misses. Scored again afterwards, with each polar cell's own permittivity: 7 changes are off by 62%, 72% and 63% of their mean size; the sign is right in 8, 6 and 7 of 10.", "Whether a crystal, alloy or strained film is ferroelectric when cold, in r²SCAN+rVV10, PBEsol and the LDA: it's right in 17, 15 and 17 of 19 (mark 80%). That passes.", "Anatase's soft mode under strain, with no measurement on strained rutile, in r²SCAN+rVV10, PBEsol and the LDA: 3 changes are off by 113%, 121% and 62% of their mean size (mark 50%); the sign is right in 3, 3 and 3 of 3 (mark 100%). That misses.", "SrTiO₃'s permittivity between ±1 MV/cm at room temperature, from a fit that is probably extrapolated, and which of two directions in rutile a field lowers more, in r²SCAN+rVV10, PBEsol and the LDA: 1 value is off by 39%, 54% and 17%, or with signs 39%, 54% and 17% (mark 30%); the sign is right in 1, 1 and 1 of 1 (mark 100%). That misses.", "Undoped oxides' soft modes at room temperature, in r²SCAN+rVV10, PBEsol and the LDA: 11 values are off by a mean 17%, 27% and 15%, or with signs −14%, −27% and −9% (mark 15%). That misses.", "Lattice constants from rutile to RuO₂, IrO₂ and SnO₂, in r²SCAN+rVV10, PBEsol and the LDA: 6 changes are off by 10%, 17% and 16% of their mean size (mark 20%); the sign is right in 6, 6 and 6 of 6 (mark 100%). That passes.", "Undoped oxides' lattice constants at room temperature, in r²SCAN+rVV10, PBEsol and the LDA: 12 values are off by a mean 0.2%, 0.3% and 1.2%, or with signs −0.2%, −0.3% and −1.2% (mark 0.5%). That passes.", "Undoped oxides' optical permittivity, which for the first method is PBEsol's on its structure, in r²SCAN+rVV10, PBEsol and the LDA: 7 values are off by a mean 15%, 16% and 15%, or with signs 15%, 16% and 15% (mark 10%). That misses.", "Undoped oxides' gaps, mostly optical ones, in HSE06, the dielectric-dependent hybrid, r²SCAN+rVV10, PBEsol and the LDA: 18 values are off by a mean 8%, 6%, 29%, 42% and 40%, or with signs −2.6%, 3.0%, −29%, −42% and −40% (mark 10%); 11 changes are off by 38%, 20%, 38%, 48% and 43% of their mean size (mark 50%); the sign is right in 10, 11, 10, 9 and 10 of 11 (mark 80%). That passes.", "Undoped SrTiO₃ is slightly ferroelectric here in r²SCAN+rVV10 and PBEsol, but not in the LDA, so a change that undoes this can raise its permittivity. The real crystal isn't polar even when cold, because of its ions' quantum motion, which is left out here.", "A ferroelectric cell's permittivity is that of one frozen domain. So a dopant or strain that makes it more polar can lower it here, and yet raise it at room temperature, by bringing the Curie point nearer. No such permittivity has a check against measurements.", "A finer k-mesh moved a soft mode's force constant by up to 0.1 eV/Å² in rutile, anatase and SrTiO₃, which is about 3% of a permittivity of 100, and 30% of one of 1,000. Equivalent axes can differ by as much. Four cases were repeated whole on finer meshes, which moved their gaps by under 1%.", "In the first 63 repeats in Quantum ESPRESSO, with other potentials, PBEsol's 1/ε differed by a median 3%. Soft crystals differed more: KTaO₃'s permittivity was about 330 here and 2,500 there, and BaO's 109 and 75.", "A doped cell is one arrangement, and not an average over them. So the arrangement, and the cell's shape, can decide the sign of a change, and of a trend with the share.", "The learned potential slightly favours polar forms. Of the first 135 cells that were searched again from another seed, two ended lower, by 1 and 4 meV per formula unit. "], "doubts": ["Some of these results are doubtful; see the notes after them."], "static_permittivity_normal_to_the_film": {"r²SCAN+rVV10": 95.8, "PBEsol": 84.6, "LDA": 158}, "static_permittivity_along_a_b_c": {"r²SCAN+rVV10": [1140, 1140, 95.7], "PBEsol": [820, 820, 84.5], "LDA": ["over 490", "over 490", 158]}, "mean_static_permittivity": {"r²SCAN+rVV10": 790, "PBEsol": 570, "LDA": "over 380"}, "principal_static_permittivities": {"r²SCAN+rVV10": [83.1, 950, 1340], "PBEsol": [73.0, 690, 960], "LDA": [153, "over 480", 810]}, "optical_permittivity_along_a_b_c": {"PBEsol on the r²SCAN+rVV10 structure": [6.33, 6.33, 6.05], "PBEsol": [6.28, 6.28, 5.97], "LDA": [6.39, 6.39, 6.19]}, "normal to the film": {"static_permittivity's_numerical_range": {"r²SCAN+rVV10": [89.4, 107], "PBEsol": [79.2, 98.5], "LDA": [147, 170]}, "permittivity_between_fields_of_±1_MV_per_cm": {"r²SCAN+rVV10": 295, "PBEsol": 322, "LDA": 269}, "polarisation_gained_in_each_field_uC_per_cm2": {"r²SCAN+rVV10": [45.99, 6.12], "PBEsol": [51.12, 5.77], "LDA": [39.13, 8.33]}, "energy_stored_in_each_field_J_per_cm3": {"r²SCAN+rVV10": [2.71, 2.71], "PBEsol": [2.46, 2.55], "LDA": [3.58, 3.6]}}, "soft_mode_along_a_b_c_per_cm": {"r²SCAN+rVV10": [42, 42, 50], "PBEsol": [34, 34, 62], "LDA": [-10, -10, 99]}, "its_share_of_the_ions'_permittivity": {"r²SCAN+rVV10": [0.57, 0.57, 0.15], "PBEsol": [0.19, 0.19, 0.13], "LDA": [0.32, 0.32, 0.33]}, "the_cell's_lowest_and_highest_optical_vibration_per_cm": {"PBEsol": [34, 817]}, "gap_eV": {"r²SCAN+rVV10": 2.29, "PBEsol": 1.89, "LDA": 1.84, "HSE06": 3.4, "dielectric-dependent hybrid": 3.32}, "dielectric-dependent_hybrid's_share_of_exact_exchange": 0.16, "space_group": {"r²SCAN+rVV10": "Pm, with a polar distortion", "PBEsol": "Pm, with a polar distortion", "LDA": "Pm, with a polar distortion"}, "a_b_c_A": {"r²SCAN+rVV10": [3.91, 3.91, 3.942], "PBEsol": [3.9, 3.9, 3.94], "LDA": [3.864, 3.864, 3.894]}, "angles_deg": {"r²SCAN+rVV10": [90.0, 90.0, 90.0], "PBEsol": [89.9, 89.9, 90.0], "LDA": [90.0, 90.0, 90.0]}, "volume_per_formula_unit_A3": {"r²SCAN+rVV10": 60.25, "PBEsol": 59.94, "LDA": 58.14}, "mean_polar_shift_of_Ti_along_a_b_c_A": {"r²SCAN+rVV10": [-0.022, -0.022, -0.086], "PBEsol": [-0.027, -0.027, -0.098], "LDA": [0.008, 0.008, -0.063]}, "polarisation_of_the_ions'_shifts_by_formal_charges_uC_per_cm2": {"r²SCAN+rVV10": 13.4, "PBEsol": 15.8, "LDA": 9.9}, "mean_angle_at_the_anions_that_join_octahedra_deg": {"r²SCAN+rVV10": 176.0, "PBEsol": 175.3, "LDA": 177.0}, "as_a_film": {"normal_along_a_b_c": [0.0, 0.0, 1.0], "electrode's_a_A": {"r²SCAN+rVV10": [3.91], "PBEsol": [3.9], "LDA": [3.864]}, "strain_of_a_that_sets_the_plane_percent": {"r²SCAN+rVV10": [-0.37], "PBEsol": [-0.45], "LDA": [-0.39]}, "mean_stress_in_the_plane_GPa": {"r²SCAN+rVV10": -0.7, "PBEsol": -0.8, "LDA": -1.3}, "energy_over_the_stress-free_cell_meV_per_formula_unit": {"r²SCAN+rVV10": 1.2, "PBEsol": 1.6, "LDA": 1.8}}, "what_explains_them_in_r²SCAN+rVV10": {"by_element": {"Ba": {"mean_bond_A": 2.793, "shortest_bond_A": 2.751, "coordination": 11.9, "largest_shift_A": 0.05, "mean_PBEsol_born_charge_along_a_b_c_e": [2.75, 2.75, 2.76]}, "Sr": {"mean_bond_A": 2.761, "shortest_bond_A": 2.691, "coordination": 11.9, "largest_shift_A": 0.08, "mean_PBEsol_born_charge_along_a_b_c_e": [2.56, 2.56, 2.59]}, "Ti": {"mean_bond_A": 1.951, "shortest_bond_A": 1.865, "coordination": 5.8, "largest_shift_A": 0.11, "mean_PBEsol_born_charge_along_a_b_c_e": [7.17, 7.17, 6.67]}, "O": {"largest_shift_A": 0.04, "mean_PBEsol_born_charge_along_a_b_c_e": [-3.26, -3.26, -3.1]}}, "framework's_bonds": {"ideal": 24, "lost": 0, "new": 0}, "valence_edge": {"over_the_mean_potential_at_the_oxygen_cores_eV": 122.23, "elements'_shares": {"O": 0.99}}, "conduction_edge": {"over_the_mean_potential_at_the_oxygen_cores_eV": 124.52, "elements'_shares": {"Ti": 0.95}}}, "changes": {"from": "perovskite SrTiO₃ with 1 Ba for Sr in 4 formula units, as a (001) film at 0% biaxial strain", "1000 over the static permittivity normal to the film": {"r²SCAN+rVV10": 6.4, "PBEsol": 7.0, "LDA": 4.5, "methods_agree_on_the_sign": "yes"}, "1000 over the mean static permittivity": {"r²SCAN+rVV10": -3.3, "PBEsol": -3.6, "LDA": -0.5, "methods_agree_on_the_sign": "yes", "note": "In the LDA this change is only an estimate, since a direction in this cell is too flat to resolve. With a force constant of 0.02 eV/Å² there, 1000 over that cell's permittivity is 1.7, but it could be from 0 to 2.7."}, "the permittivity between fields of ±1 MV/cm normal to the film": {"r²SCAN+rVV10": 42.0, "PBEsol": 55.0, "LDA": 33.0, "methods_agree_on_the_sign": "yes"}, "the gap, in eV": {"r²SCAN+rVV10": -0.11, "PBEsol": -0.14, "LDA": -0.06, "HSE06": -0.11, "dielectric-dependent hybrid": -0.13, "methods_agree_on_the_sign": "yes"}}, "r²SCAN+rVV10_structure": {"cell_A": [[3.91, 3.91, 0.0], [3.91, -3.91, 0.0], [-0.005, -0.005, -7.883]], "fractional_positions": {"Ba": "0.9989 0.0000 0.5024", "Sr": "0.9977 0.0000 0.0045; 0.4974 0.5000 0.5057; 0.4976 0.5000 0.0043", "Ti": "0.9965 0.5000 0.7599; 0.9958 0.5000 0.2544; 0.4966 0.0000 0.7599; 0.4961 0.0000 0.2545", "O": "0.0007 0.5000 0.4949; 0.0031 0.5000 0.9965; 0.2543 0.2522 0.7503; 0.5015 0.0000 0.4949; 0.2537 0.2515 0.2426; 0.5008 0.0000 0.9965; 0.2543 0.7478 0.7503; 0.2537 0.7485 0.2426; 0.7499 0.2522 0.7514; 0.7499 0.7478 0.7514; 0.7507 0.2515 0.2415; 0.7507 0.7485 0.2415"}}, "notes_on_the_results": {"doubts": ["The dopants have one of several orientations to the film, the same at every strain. In the stress-free cell, PBEsol's permittivity is 383 normal to this plane, and 145 to 383 over the planes that are equivalent without dopants or distortions.", "In r²SCAN+rVV10, PBEsol and the LDA a field of 1 MV/cm seems to switch the cell to another polarisation or form, which may even lie slightly lower, so the permittivity between the fields includes that jump, and may not be reversible.", "In r²SCAN+rVV10, PBEsol and the LDA the cell is polar, so its permittivity may be a frozen ferroelectric's, and far from that at room temperature.", "In the LDA a vibration is so flat that the space group, and the directions of any tilts or polarisation, aren't settled."]}, "run_times": ["a search with the learned potential PET-MAD, 3 runs (20 atoms): 78 to 105 s each on 16 vCPUs (AMD EPYC, Intel Xeon).", "PBEsol relaxation in VASP, 5 runs (20 atoms): 184 to 1,332 s each on 16 vCPUs (AMD EPYC).", "PBEsol forces on displaced atoms in VASP, 8 runs (20 atoms): 679 to 1,272 s each on 16 vCPUs (AMD EPYC, Intel Xeon).", "r²SCAN+rVV10 relaxation in VASP, 4 runs (20 atoms): 627 to 2,132 s each on 16 vCPUs (AMD EPYC, Intel Xeon).", "PBEsol permittivity and Born charges by perturbation theory in VASP, 3 runs (20 atoms): 538 to 1,253 s each on 16 vCPUs (AMD EPYC, Intel Xeon).", "r²SCAN+rVV10 forces on displaced atoms in VASP, 7 runs (20 atoms): 598 to 964 s each on 16 vCPUs (AMD EPYC, Intel Xeon).", "r²SCAN+rVV10 relaxation under constant forces in VASP, 5 runs (20 atoms): 383 to 1,311 s each on 16 vCPUs (AMD EPYC, Intel Xeon).", "r²SCAN+rVV10 levels on a fine mesh in VASP (20 atoms): 274 s on 16 vCPUs (Intel Xeon).", "PBEsol relaxation under constant forces in VASP, 2 runs (20 atoms): 602 to 758 s each on 16 vCPUs (AMD EPYC).", "PBEsol levels on a fine mesh in VASP, 3 runs (20 atoms): 150 to 202 s each on 16 vCPUs (AMD EPYC, Intel Xeon).", "LDA relaxation in VASP, 3 runs (20 atoms): 547 to 1,963 s each on 16 vCPUs (AMD EPYC).", "LDA forces on displaced atoms in VASP, 3 runs (20 atoms): 293 to 705 s each on 16 vCPUs (AMD EPYC, Intel Xeon).", "LDA permittivity and Born charges by perturbation theory in VASP (20 atoms): 619 s on 16 vCPUs (AMD EPYC).", "LDA relaxation under constant forces in VASP, 2 runs (20 atoms): 402 to 484 s each on 16 vCPUs (AMD EPYC, Intel Xeon).", "LDA levels on a fine mesh in VASP (20 atoms): 173 s on 16 vCPUs (AMD EPYC).", "HSE06 single point in VASP, 2 runs (20 atoms): 311 to 404 s each on 32 vCPUs (AMD EPYC, Intel Xeon).", "dielectric-dependent hybrid single point in VASP (20 atoms): 218 s on 32 vCPUs (Intel Xeon)."]}